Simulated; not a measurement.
{"formula": "Sr2Pd4Zn5", "space_group": "Fmmm", "property": "Bader charges", "method": {"name": "r²SCAN, with Bader's analysis of the density", "program": "our DFT code", "known_error": "In our tests on over 100 crystals, our DFT code's and VASP's mean charges of an element differed by 0.01 e in the median, and by about 0.3 e at most, in perchlorates, where our DFT code's match a calculation with all the electrons."}, "notes": ["Sites are numbered by element in the order of the structure's list, and are given only where an element's atoms differ by 0.05 e or more.", "A Bader charge is not an oxidation state: in a salt it's usually smaller, and in an alloy it also counts how the atoms share the space.", "Our own script averages the atoms' charges, and gives any maximum of the density on a bond between two like atoms of a non-metal or metalloid to those atoms.", "Electrons between the atoms, as in an electride, count as an atom's unless the density has a maximum there."], "values": {"mean_charges_e": {"Sr": 1.4, "Pd": -0.83, "Zn": 0.1}, "charges_of_unlike_sites_e": {"Zn1": 0.13, "Zn2": 0.16, "Zn3": 0.03}, "mean_basin_volumes_Å3": {"Sr": 19.3, "Pd": 22.9, "Zn": 16.8}}, "structure": {"cell": {"a": 5.514, "b": 9.791, "c": 15.89}, "sites": [["Sr", "8i", 0, 0, 0.3549], ["Pd", "16m", 0, 0.163, 0.1252], ["Zn", "4a", 0, 0, 0], ["Zn", "8e", 0.25, 0.25, 0], ["Zn", "8f", 0.25, 0.25, 0.25]], "relaxed_in": "r²SCAN", "starting_structure": "a calculated one from the Alexandria database"}, "ground_state": {"method": "r²SCAN", "program": "our DFT code", "energy_above_hull_meV_per_atom": 26, "magnetic_order": "none"}, "run_times": {"this_property": ["Our DFT code, r²SCAN single point with Bader charges (11 atoms, 500 k-points): 15 s on 16 vCPUs (AMD EPYC)."]}}